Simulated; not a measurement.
{"formula": "LaZnAsO", "space_group": "P4/nmm", "property": "point defect", "of": {"defect": "Se on As's site"}, "method": {"name": "HSE06 supercell at one k-point, with the atoms held where r²SCAN left them after a search in PBEsol, and corrected for its size", "program": "VASP 6.6.1, with our DFT code for the band gap and the permittivities, and pydefect 0.10.1 for the correction", "known_error": "Twenty donors' levels were 0.13 eV from measured ones on average, but the eight deeper than 0.1 eV were 0.3 off and the worst 1.2."}, "notes": ["Charges from +1 to −1 were calculated, in a supercell of 64 atoms whose images lie 11.6 Å apart. There, at one mean-value k-point, away from Γ, VASP relaxed nine defect structures with PBEsol, and then, with r²SCAN, the best at each charge that the defect held. A relaxation stops, often at its first step in the second functional, once it is predicted to gain under 4 meV more in the first or 8 meV in the second, and that gain is counted. One that runs out of steps may have up to 50 meV left. The size correction (after Kumagai and Oba) uses a static permittivity of 20 to 26 by axis.", "Only the nearest neighbours are listed, so longer bonds may be left out.", "A shallow level's depth isn't the hybrid's own, since the model takes its mass and permittivity from the study in r²SCAN."], "caution": "Some of these results are doubtful; see the notes after them.", "values": {"host_band_gap_eV": 1.31, "stable_charges": [1, 0], "transition_levels": [{"charges": "+1/0", "above_valence_band_eV": 1.31, "below_conduction_band_eV": 0.0, "kind": "shallow donor"}]}, "structure": {"origin_choice": 2, "cell": {"a": 4.09, "c": 9.109}, "sites": [["La", "2c", 0.25, 0.25, 0.3662], ["Zn", "2a", 0.75, 0.25, 0], ["As", "2c", 0.25, 0.25, 0.8314], ["O", "2b", 0.75, 0.25, 0.5]], "relaxed_in": "r²SCAN", "starting_structure": "a calculated one from the Materials Project"}, "ground_state": {"method": "r²SCAN", "program": "our DFT code", "energy_above_hull_meV_per_atom": 0, "magnetic_order": "none"}, "notes_on_the_results": {"notes": ["VASP then ran HSE06 on two of the defect's structures and on the perfect cell, with the atoms held. Those are the states that were stable in r²SCAN or might become so, and the hybrid hasn't tested any other charge. The valence-band top is the perfect cell's highest level, moved by r²SCAN's step from its k-point to the true top, and the gap of 1.3 eV is HSE06's by our DFT code.", "As the Fermi level rises through the gap, the defect's charge goes from +1 to 0. (+1/0) is shallow: no deeper state of its electron was found, and a hydrogen-like model with a calculated band mass of 0.25 free-electron masses binds it by under 0.01 eV. No negative state was found to be stable in the gap.", "Counting from the valence-band top, the study from r²SCAN's energies, in the same gap, has (+1/0) shallow, under 0.01 eV from the conduction-band bottom by a hydrogen-like model.", "At a charge of +1, it has 4 Zn at 2.65 to 2.68 Å and 4 La at 3.46 Å, where As had 4 Zn at 2.56 Å and 4 La at 3.41 Å.", "In HSE06 some of the charge is in a band at a charge of 0, so that state is left out.", "These further numbers aren't settled. A state at a charge of 0 isn't counted, since some of the charge is in a band. If it is counted, then by HSE06's own states, at +1 and 0, (+1/0) lies 0.26 eV inside the conduction band. The energy of so spread an electron depends on the cell. At its one k-point, the perfect crystal's lowest empty level lies 0.50 eV above the conduction-band bottom, and the electron gains up to 0.11 eV by exchange with itself.", "The remaining notes are on the crystal's structure and ground state.", "At its size, the gap in r²SCAN is typically 20 to 40% too narrow, by our tests, and can be under half the real one."]}, "run_times": {"this_property": ["Our DFT code, r²SCAN single point (8 atoms, 64 k-points): 7 s on 4 vCPUs (AMD EPYC).", "Our DFT code, HSE06 single point with band energies (8 atoms, 147 k-points, bands at 3 k-points): 74 s on 16 vCPUs (AMD EPYC).", "Our DFT code, r²SCAN single point with band energies (8 atoms, 128 k-points, bands at 4 k-points): 8 s on 4 vCPUs (AMD EPYC).", "Our DFT code, r²SCAN DFPT Γ-point phonons, permittivity and Born charges with their ground state (8 atoms, 144 k-points, 1,152-point k-mesh for the density and further k-points of its own for the field's response): 57 s on 16 vCPUs (AMD EPYC).", "pydefect, finite-size charge corrections, 10 runs: 2 to 3 s each on 4 vCPUs (AMD EPYC), summing to 23 s.", "Its runs, timed or not, include those on the perfect crystal, and the semilocal search for the defect's structures."]}}